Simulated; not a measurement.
{"subject": "A step of wet etching: the Ge–Ge bond of GeH(OH)₂–GeH₃, attacked in water by OH⁻ with N(CH₃)₄⁺, with 3 further water molecules", "context": "The cluster is a free molecule that stands for one site of germanium, with no lattice to hold it. The etchant is met in concentrated TMAH. Clusters and etchants are crossed systematically, so this needn't be a workable etch, and one step's rate isn't a film's etch rate.", "cluster_smiles": "[OH][GeH:1]([OH])[GeH3:2]", "etchant_smiles": "[OH-:3].C[N+](C)(C)C", "numbered_atoms": "1 is the centre, 2 leaves it, and 3 or an atom like it attacks. Protons on N, O, S and halogens are free to move, so the names are of the starting forms.", "total_charge": 0, "method": {"search": "A learned potential (OrbMol-v2), with a correction for the solvent that we fitted to DFT, searched at random for the complexes, intermediates and saddles, with protons passing directly or by way of the other molecules. It kept only paths on which the named etchant breaks the named bond, though a water may bind the centre too, and which leave the cluster's other bonds whole. So an attack by another of the molecules, on another bond or on a capping group may be faster. Most of that search ran on a quicker network that we taught to copy the potential, which then refined the lowest. All structures are closed shells, so no path by way of radicals, or of the solid's own electrons and holes, was searched.", "structures_and_vibrations": "B3LYP-D4 in PySCF, in a C-PCM continuum of water with SMD's radii (but at least 2 Å for metals), then converged the lowest candidates, followed each saddle downhill to both its ends by relaxations in short steps, and gave the vibrations, by differences of its forces. Its basis is def2-SVP on H to F, and def2-TZVP on heavier atoms without the main groups' f functions, with diffuse functions on N, chalcogens and halogens. Every structure, vibration and energy here is from DFT or beyond. ", "energies": "Final energies are single points by PySCF, in the def2-TZVPD basis with density fitting, in SMD's continuum of water at 25 °C, with SMD18's radii for Br and I and at least 2 Å for each metal. Elements past Kr have def2's scalar-relativistic core potentials, and there is no other relativity, no spin–orbit coupling and no counterpoise correction. The second continuum is C-PCM, with 1.2 times the van der Waals radii (1.32 Å for H, and at least 2.4 Å for metals) and no surface tensions. The values in a vacuum are on the same structures. There most ions with two or more negative charges don't bind their last electrons, which only the basis holds in. CCSD(T) is a composite estimate of its basis limit in a vacuum, with ωB97M-V's solvation energy added: Hartree–Fock in quadruple zeta, MP2's correlation extrapolated from triple and quadruple zeta (both by PySCF), and Psi4's DLPNO-CCSD(T) less its local MP2 in triple zeta, with its normal cut-offs, but for a tight one on pairs and looser ones on triples. The bases are jun-cc-pV(n+d)Z for H, B to F and Al to Cl, cc-pwCVnZ for the d block, and aug-cc-pwCVnZ less its highest diffuse shell for the heavier p block, with core potentials from Cu on. The d block's outer cores and the heavier p block's d shells are correlated, and other cores are frozen. On 14 small reactions of ours, the local approximation was 0.014 eV (0.6% of their mean size) from canonical CCSD(T) on average, and at most 0.04 eV (3%), and bound every complex a little too weakly.", "charges_and_bond_orders": "Charges, Wiberg's bond orders (both in intrinsic atomic orbitals) and frontier levels are ωB97M-V's in SMD. Atoms are numbered by their lines in that point's own structure, and angles are in degrees.", "free_energies": "A free energy adds to each method's energy the zero-point and thermal terms of a rigid rotor and harmonic oscillator, with Grimme's free-rotor entropy for soft modes, at 1 mol/L. Each state is the lowest arrangement that was found for it, with no symmetry number or entropy of conformers, so values are for one bond. Changes of conformer and of hydrogen bonds, the moves of protons away from an intermediate's centre or within the reactants' and products' complexes, and a metal's uptake of water are all taken to be fast.", "barriers_and_rates": "The barrier is the largest rise in free energy along the path, from the separate reactants, their complex, or any intermediate that is reached before that rise's top. B3LYP-D4, with estimated thermal terms, judges which minima off the path are so reached. But where such a minimum seemed deep enough to raise the barrier, and its way in lay within about 30 kJ/mol of that top, ωB97M-V at 25 °C settles it for all methods. Every method's barrier is along the path that is lowest by ωB97M-V, which needn't be its own lowest. Rates are Eyring's, with no tunnelling or recrossing. The continuum is that of pure water at 25 °C at every temperature, which is a rough stand-in for a hot or concentrated bath, and its own entropy is counted in the energy. Bringing molecules together costs a gas's entropy here, so a barrier from the separate reactants probably grows too fast with temperature, by roughly 15 kJ/mol in 100 K, and these rates give no reliable activation energy."}, "known_errors": "These calculations missed their check against measurements, in every method. On 31 measured rates of molecules in water, ωB97M-V's barriers are 13 kJ/mol (17%) off on average, which is over a hundredfold in rate. It orders 49 of 53 clearly different pairs of molecules' rates rightly, but its differences are about as far off as the measured ones are large. Against 19 etch rates of Si, Ge and their compounds, each taken as one site's barrier, it's 27 kJ/mol (30%) off, and orders only 16 of 21 clear pairs rightly, so it doesn't predict selectivities. Its 22 activation energies are 30 kJ/mol (51%) too low on average. No molecule tested an oxidation, fluoride's attack on Si, or any bond of Si or Ge but Si–O, and nothing tested HfO₂, ZrO₂, a low-k film or any III–V compound but AlN. For bonds of Ge, ωB97M-V rightly makes SiGe slower than Si in TMAH, but with a barrier 40 kJ/mol (46%) too high. That of Ge in H₂O₂ is 57 (83%) too high, which wrongly makes it slower than Si there, though it really etches far faster. Water's own path also runs in such a bath, so a barrier above water's doesn't mean that this etchant slows the step. In our own tests, three new searches in place of the one, with an earlier and less thorough way of following them up, moved 102 barriers by 4 kJ/mol (6%) on average, 13 of them by over 10, and by at most 26. Converging and vibrating the structures again in a triple-zeta basis on every atom moved 21 smaller cases' barriers by 1.2 kJ/mol (1.4%) on average, and by at most 4. The forces leave out the grid's response. Adding it, on a finer grid, moved 34 structures' free energies by 0.3 kJ/mol on average (0.4% of a typical barrier), and by at most 3.", "separate_reactants": {"about": "The zero of every level is the cluster alone at 1 mol/L, and the etchant together with its waters at 1 mol/L, each in the continuum. That leaves out the coming together of C₄H₁₂N⁺ and OH⁻ from a dilute bath, whose free energy is +6 kJ/mol by ωB97M-V at 1 mol/L, from three waters round each.", "cluster": {"centre": "Ge2", "centre's_charge": 1.05, "centre's_neighbours": [{"atoms": "Ge2–Ge4", "group": "GeH₃, which leaves", "length_ang": 2.439, "bond_order": 0.94, "charge": 0.25}, {"atoms": "Ge2–O1", "group": "OH", "length_ang": 1.823, "bond_order": 0.74, "charge": -0.89, "hydrogen_bonds_accepted": 0, "angle_from_the_leaving_atom": 111}, {"atoms": "Ge2–O3", "group": "OH", "length_ang": 1.823, "bond_order": 0.74, "charge": -0.89, "hydrogen_bonds_accepted": 0, "angle_from_the_leaving_atom": 111}, {"atoms": "Ge2–H6", "group": "H", "length_ang": 1.534, "bond_order": 0.93, "charge": -0.1, "angle_from_the_leaving_atom": 121}], "highest_filled_eV": -9.793, "lowest_empty_eV": 1.009}, "etchant_with_its_waters": {"molecules": "C₄H₁₂N⁺ + OH⁻ + 3 H₂O", "highest_filled_eV": -9.823}}, "mechanism": "associative: the centre takes a new group, and the bond breaks afterwards", "lowest_path_found": [{"point": "the reactants' complex", "molecules": "C₄H₁₂N⁺ + Ge₂H₅O₂⁻ + 4 H₂O", "free_energy_at_25_C_kJ_per_mol": {"ωB97M-V": 4.3, "PBE0-D3(BJ)": 2.0, "r²SCAN-D4": -1.1, "LC-ωPBE-D3(BJ)": 4.9, "ωB97M-V in C-PCM": 1.8}, "energy_without_thermal_terms_by_ωB97M-V_kJ_per_mol": -59.6, "centre": "Ge2", "centre's_charge": 1.02, "centre's_neighbours": [{"atoms": "Ge2–Ge4", "group": "GeH₃, which leaves", "length_ang": 2.444, "bond_order": 0.92, "charge": 0.21}, {"atoms": "Ge2–O1", "group": "OH", "length_ang": 1.852, "bond_order": 0.68, "charge": -0.85, "hydrogen_bonds_accepted": 1, "angle_from_the_leaving_atom": 107}, {"atoms": "Ge2–O3", "group": "O", "length_ang": 1.758, "bond_order": 0.91, "charge": -0.97, "hydrogen_bonds_accepted": 3, "angle_from_the_leaving_atom": 112}, {"atoms": "Ge2–H15", "group": "H", "length_ang": 1.548, "bond_order": 0.89, "charge": -0.13, "angle_from_the_leaving_atom": 116}]}, {"point": "saddle 1", "what": "Between the two ends of its descents, Ge2–O5 forms, H16 moves from O12 to O3 and H35 moves from O5 to O12.", "unstable_mode_per_cm": "775i", "that_mode_mostly_changes": ["O12–H35", "O5–H35"], "free_energy_at_25_C_kJ_per_mol": {"ωB97M-V": 33.4, "PBE0-D3(BJ)": 34.6, "r²SCAN-D4": 27.9, "LC-ωPBE-D3(BJ)": 36.9, "ωB97M-V in C-PCM": 24.9}, "energy_without_thermal_terms_by_ωB97M-V_kJ_per_mol": -29.0, "centre": "Ge2", "centre's_charge": 1.02, "centre's_neighbours": [{"atoms": "Ge2–Ge4", "group": "GeH₃, which leaves", "length_ang": 2.43, "bond_order": 0.94, "charge": 0.24}, {"atoms": "Ge2–O1", "group": "OH", "length_ang": 1.892, "bond_order": 0.61, "charge": -0.88, "hydrogen_bonds_accepted": 1, "angle_from_the_leaving_atom": 97}, {"atoms": "Ge2–O3", "group": "OH", "length_ang": 1.817, "bond_order": 0.73, "charge": -0.87, "hydrogen_bonds_accepted": 1, "angle_from_the_leaving_atom": 120}, {"atoms": "Ge2–O5", "group": "OH₂", "length_ang": 2.433, "bond_order": 0.21, "charge": -0.87, "hydrogen_bonds_accepted": 0, "angle_from_the_leaving_atom": 82}, {"atoms": "Ge2–H15", "group": "H", "length_ang": 1.54, "bond_order": 0.89, "charge": -0.12, "angle_from_the_leaving_atom": 123}], "other_changing_bonds": [{"atoms": "O5–H35", "length_ang": 1.175, "bond_order": 0.47}, {"atoms": "O12–H35", "length_ang": 1.252, "bond_order": 0.4}]}, {"point": "intermediate 1", "what": "an adduct", "molecules": "Ge₂H₇O₃⁻ + C₄H₁₂N⁺ + 3 H₂O", "free_energy_at_25_C_kJ_per_mol": {"ωB97M-V": 15.6, "PBE0-D3(BJ)": 20.9, "r²SCAN-D4": 15.1, "LC-ωPBE-D3(BJ)": 22.4, "ωB97M-V in C-PCM": 7.7}, "energy_without_thermal_terms_by_ωB97M-V_kJ_per_mol": -57.7, "centre": "Ge2", "centre's_charge": 1.04, "centre's_neighbours": [{"atoms": "Ge2–Ge4", "group": "GeH₃, which leaves", "length_ang": 2.45, "bond_order": 0.92, "charge": 0.2}, {"atoms": "Ge2–O1", "group": "OH", "length_ang": 1.988, "bond_order": 0.49, "charge": -0.91, "hydrogen_bonds_accepted": 1, "angle_from_the_leaving_atom": 88}, {"atoms": "Ge2–O3", "group": "OH", "length_ang": 1.848, "bond_order": 0.68, "charge": -0.86, "hydrogen_bonds_accepted": 1, "angle_from_the_leaving_atom": 123}, {"atoms": "Ge2–O5", "group": "OH", "length_ang": 2.021, "bond_order": 0.47, "charge": -0.91, "hydrogen_bonds_accepted": 1, "angle_from_the_leaving_atom": 93}, {"atoms": "Ge2–H15", "group": "H", "length_ang": 1.546, "bond_order": 0.88, "charge": -0.15, "angle_from_the_leaving_atom": 125}]}, {"point": "saddle 2", "what": "Between the two ends of its descents, Ge2–Ge4 breaks.", "unstable_mode_per_cm": "55i", "that_mode_mostly_changes": ["Ge2–Ge4"], "free_energy_at_25_C_kJ_per_mol": {"ωB97M-V": 52.1, "PBE0-D3(BJ)": 57.0, "r²SCAN-D4": 55.8, "LC-ωPBE-D3(BJ)": 71.5, "ωB97M-V in C-PCM": 39.6}, "energy_without_thermal_terms_by_ωB97M-V_kJ_per_mol": -15.4, "centre": "Ge2", "centre's_charge": 1.43, "centre's_neighbours": [{"atoms": "Ge2–Ge4", "group": "GeH₃, which leaves", "length_ang": 3.357, "bond_order": 0.18, "charge": -0.38}, {"atoms": "Ge2–O1", "group": "OH", "length_ang": 1.808, "bond_order": 0.71, "charge": -0.83, "hydrogen_bonds_accepted": 1, "angle_from_the_leaving_atom": 80}, {"atoms": "Ge2–O3", "group": "OH", "length_ang": 1.8, "bond_order": 0.74, "charge": -0.84, "hydrogen_bonds_accepted": 1, "angle_from_the_leaving_atom": 78}, {"atoms": "Ge2–O5", "group": "OH", "length_ang": 1.817, "bond_order": 0.71, "charge": -0.85, "hydrogen_bonds_accepted": 1, "angle_from_the_leaving_atom": 173}, {"atoms": "Ge2–H15", "group": "H", "length_ang": 1.524, "bond_order": 0.87, "charge": -0.09, "angle_from_the_leaving_atom": 78}], "other_imaginary_modes_counted_as_real_per_cm": ["4i"]}, {"point": "intermediate 2", "what": "an intermediate with the bond broken and a new group on the centre", "molecules": "C₄H₁₂N⁺ + GeH₄O₃ + GeH₃⁻ + 3 H₂O", "free_energy_at_25_C_kJ_per_mol": {"ωB97M-V": 40.5, "PBE0-D3(BJ)": 43.8, "r²SCAN-D4": 40.8, "LC-ωPBE-D3(BJ)": 59.4, "ωB97M-V in C-PCM": 28.6}, "energy_without_thermal_terms_by_ωB97M-V_kJ_per_mol": -27.6, "centre": "Ge2", "centre's_charge": 1.49, "centre's_neighbours": [{"atoms": "Ge2–Ge4", "group": "GeH₃, which leaves", "length_ang": 4.113, "bond_order": 0, "charge": -0.41}, {"atoms": "Ge2–O1", "group": "OH", "length_ang": 1.771, "bond_order": 0.83, "charge": -0.89, "hydrogen_bonds_accepted": 0, "angle_from_the_leaving_atom": 158}, {"atoms": "Ge2–O3", "group": "OH", "length_ang": 1.796, "bond_order": 0.74, "charge": -0.86, "hydrogen_bonds_accepted": 1, "angle_from_the_leaving_atom": 53}, {"atoms": "Ge2–O5", "group": "OH", "length_ang": 1.81, "bond_order": 0.7, "charge": -0.85, "hydrogen_bonds_accepted": 1, "angle_from_the_leaving_atom": 77}, {"atoms": "Ge2–H15", "group": "H", "length_ang": 1.525, "bond_order": 0.88, "charge": -0.1, "angle_from_the_leaving_atom": 89}], "imaginary_modes_counted_as_real_per_cm": ["24i"]}, {"point": "saddle 3", "what": "Between the two ends of its descents, H16 moves from O3 to Ge4.", "unstable_mode_per_cm": "1387i", "that_mode_mostly_changes": ["O3–H16", "Ge4–H16"], "free_energy_at_25_C_kJ_per_mol": {"ωB97M-V": 65.9, "PBE0-D3(BJ)": 63.1, "r²SCAN-D4": 50.9, "LC-ωPBE-D3(BJ)": 75.4, "ωB97M-V in C-PCM": 47.6}, "energy_without_thermal_terms_by_ωB97M-V_kJ_per_mol": 11.1, "centre": "Ge2", "centre's_charge": 1.45, "centre's_neighbours": [{"atoms": "Ge2–Ge4", "group": "GeH₄, which leaves", "length_ang": 4.231, "bond_order": 0, "charge": -0.07}, {"atoms": "Ge2–O1", "group": "OH", "length_ang": 1.792, "bond_order": 0.79, "charge": -0.91, "hydrogen_bonds_accepted": 0, "angle_from_the_leaving_atom": 143}, {"atoms": "Ge2–O3", "group": "O", "length_ang": 1.752, "bond_order": 0.89, "charge": -0.95, "hydrogen_bonds_accepted": 2, "angle_from_the_leaving_atom": 40}, {"atoms": "Ge2–O5", "group": "OH", "length_ang": 1.83, "bond_order": 0.67, "charge": -0.86, "hydrogen_bonds_accepted": 1, "angle_from_the_leaving_atom": 110}, {"atoms": "Ge2–H15", "group": "H", "length_ang": 1.531, "bond_order": 0.88, "charge": -0.12, "angle_from_the_leaving_atom": 79}], "other_changing_bonds": [{"atoms": "O3–H16", "length_ang": 1.3, "bond_order": 0.33}, {"atoms": "Ge4–H16", "length_ang": 1.794, "bond_order": 0.61}]}, {"point": "the products' complex", "molecules": "C₄H₁₂N⁺ + GeH₃O₃⁻ + GeH₄ + 3 H₂O", "free_energy_at_25_C_kJ_per_mol": {"ωB97M-V": -5.5, "PBE0-D3(BJ)": 4.8, "r²SCAN-D4": -5.3, "LC-ωPBE-D3(BJ)": -2.1, "ωB97M-V in C-PCM": -3.9}, "energy_without_thermal_terms_by_ωB97M-V_kJ_per_mol": -61.7, "centre": "Ge2", "centre's_charge": 1.43, "centre's_neighbours": [{"atoms": "Ge2–Ge4", "group": "GeH₄, which leaves", "length_ang": 5.537, "bond_order": 0, "charge": 0.39}, {"atoms": "Ge2–O1", "group": "OH", "length_ang": 1.823, "bond_order": 0.7, "charge": -0.9, "hydrogen_bonds_accepted": 0}, {"atoms": "Ge2–O3", "group": "O", "length_ang": 1.732, "bond_order": 0.99, "charge": -1.03, "hydrogen_bonds_accepted": 2}, {"atoms": "Ge2–O5", "group": "OH", "length_ang": 1.81, "bond_order": 0.72, "charge": -0.93, "hydrogen_bonds_accepted": 0}, {"atoms": "Ge2–H15", "group": "H", "length_ang": 1.536, "bond_order": 0.87, "charge": -0.14}], "imaginary_modes_counted_as_real_per_cm": ["47i"]}], "barrier": {"at_25_C_kJ_per_mol": {"ωB97M-V": 65.9, "PBE0-D3(BJ)": 63.1, "r²SCAN-D4": 56.9, "LC-ωPBE-D3(BJ)": 75.4, "ωB97M-V in C-PCM": 47.6}, "range_over_the_methods_kJ_per_mol": 27.8, "that_range_as_percent_of_ωB97M-V's_barrier": 42, "by_ωB97M-V_it_runs": "from the separate reactants to saddle 3", "its_parts_by_ωB97M-V_kJ_per_mol": {"energy_in_a_vacuum": -96.3, "the_continuum": 107.4, "zero_point_energy": -1.5, "thermal_enthalpy": -1.8, "minus_T_times_entropy": 58.1}, "the_same_rise_by_the_structures'_B3LYP-D4_kJ_per_mol": 72.6}, "rates": [{"celsius": 25, "barrier_by_ωB97M-V_kJ_per_mol": 65.9, "log10_of_the_rate_per_second_with_1_mol_per_L_of_etchant_with_its_parts_together": {"ωB97M-V": 1.3, "PBE0-D3(BJ)": 1.7, "r²SCAN-D4": 2.8, "LC-ωPBE-D3(BJ)": -0.4, "ωB97M-V in C-PCM": 4.4}}, {"celsius": 80, "barrier_by_ωB97M-V_kJ_per_mol": 76.9, "log10_of_the_rate_per_second_with_1_mol_per_L_of_etchant_with_its_parts_together": {"ωB97M-V": 1.5, "PBE0-D3(BJ)": 1.9, "r²SCAN-D4": 3.0, "LC-ωPBE-D3(BJ)": 0.1, "ωB97M-V in C-PCM": 4.2}}], "net_reaction": {"about": "That bond's reaction with the neutral reagent, between separate molecules in the continuum with no explicit water, each at 1 mol/L but for water, which is pure. Against eight measured equilibria, ωB97M-V's net reactions are 28 kJ/mol (109%) too favourable for the four in which HF replaces a borate's OH, and 6 (47%) off on average for the rest.", "smiles": "O + [OH][GeH]([OH])[GeH3] >> [GeH4] + [OH][GeH]([OH])[OH]", "free_energy_at_25_C_kJ_per_mol": {"ωB97M-V": -21.0, "PBE0-D3(BJ)": -9.7, "r²SCAN-D4": -20.6, "LC-ωPBE-D3(BJ)": -18.1, "CCSD(T)": -17.3, "ωB97M-V in C-PCM": -26.0}, "energy_without_thermal_terms_by_ωB97M-V_kJ_per_mol": -4.1}, "starts_in_the_search": 8868, "series": ["Ge–GeH₃, with H or OH on the centre, in which what changes is the number of OH groups on the centre", "GeH(OH)₂–GeH₃ with each etchant"], "structures_ang": {"the separate cluster": ["O -1.047 -1.792 -0.688", "Ge -0.960 -0.060 -0.128", "O -1.459 -0.061 1.626", "Ge 1.295 0.834 -0.391", "H -0.234 -2.281 -0.481", "H -2.161 0.590 -0.828", "H -0.713 -0.266 2.212", "H 1.329 2.286 0.114", "H 2.259 -0.032 0.440", "H 1.692 0.783 -1.876"], "the reactants' complex": ["O -2.271 1.274 0.370", "Ge -1.657 1.556 -1.355", "O -0.743 0.148 -1.876", "Ge -0.284 3.578 -1.318", "O 1.824 0.547 -2.289", "C 1.848 -1.571 0.713", "N 1.323 -0.714 1.827", "C 2.168 -0.911 3.049", "C -0.094 -1.102 2.127", "C 1.369 0.725 1.413", "O -1.096 -0.492 -4.428", "O -3.452 -1.248 0.524", "O -1.473 -2.257 -1.175", "H -1.541 1.294 1.009", "H -3.005 1.668 -2.107", "H 0.844 0.401 -2.094", "H -1.127 4.803 -0.906", "H 0.870 3.421 -0.309", "H 0.319 3.849 -2.712", "H 2.239 0.621 -1.419", "H 2.880 -1.269 0.500", "H 1.812 -2.618 1.035", "H 1.216 -1.420 -0.169", "H 3.198 -0.625 2.809", "H 1.772 -0.277 3.851", "H 2.121 -1.967 3.338", "H -0.464 -0.465 2.939", "H -0.109 -2.156 2.430", "H -0.694 -0.956 1.224", "H 2.411 0.997 1.207", "H 0.966 1.337 2.229", "H 0.761 0.846 0.511", "H -2.027 -0.739 -4.515", "H -0.989 -0.235 -3.462", "H -2.818 -1.718 -0.064", "H -3.094 -0.331 0.532", "H -1.195 -1.322 -1.456", "H -1.808 -2.672 -1.983"], "saddle 1": ["O 3.368 1.470 0.026", "Ge 2.593 0.159 -1.096", "O 1.094 1.116 -1.472", "Ge 2.504 -1.624 0.553", "O 1.587 -1.544 -2.512", "C -2.489 0.675 -0.214", "N -2.072 -0.422 0.719", "C -0.870 0.017 1.501", "C -1.732 -1.648 -0.074", "C -3.196 -0.731 1.660", "O 1.944 2.212 2.189", "O -0.316 -0.255 -3.271", "O 0.227 3.178 0.126", "H 3.598 2.273 -0.467", "H 3.604 0.187 -2.256", "H 0.483 0.659 -2.122", "H 2.642 -1.048 1.978", "H 3.688 -2.579 0.296", "H 1.198 -2.425 0.461", "H 2.185 -1.672 -3.262", "H -1.662 0.878 -0.903", "H -2.719 1.568 0.379", "H -3.375 0.342 -0.767", "H -0.566 -0.801 2.163", "H -0.068 0.257 0.796", "H -1.140 0.905 2.084", "H -0.896 -1.411 -0.740", "H -2.615 -1.941 -0.654", "H -1.449 -2.445 0.622", "H -2.870 -1.527 2.340", "H -3.438 0.178 2.224", "H -4.061 -1.060 1.073", "H 1.601 1.400 2.590", "H 2.499 1.901 1.422", "H 0.639 -0.990 -2.930", "H -1.126 -0.652 -2.920", "H 0.712 2.947 0.946", "H 0.494 2.454 -0.490"], "intermediate 1": ["O 3.359 1.340 -0.056", "Ge 2.476 -0.001 -1.228", "O 1.099 1.207 -1.474", "Ge 2.557 -1.566 0.655", "O 1.525 -1.325 -2.423", "C -2.434 0.670 -0.256", "N -2.001 -0.446 0.647", "C -0.861 0.017 1.503", "C -1.557 -1.614 -0.181", "C -3.148 -0.857 1.519", "O 2.118 2.149 2.142", "O -0.579 -0.141 -3.496", "O 0.309 3.203 0.238", "H 3.591 2.134 -0.562", "H 3.573 0.132 -2.308", "H 0.433 0.862 -2.098", "H 2.312 -0.872 2.010", "H 3.958 -2.220 0.718", "H 1.524 -2.704 0.504", "H 1.153 -2.053 -1.903", "H -1.586 0.954 -0.887", "H -2.748 1.517 0.364", "H -3.268 0.313 -0.872", "H -0.554 -0.811 2.151", "H -0.037 0.315 0.849", "H -1.199 0.870 2.102", "H -0.712 -1.298 -0.801", "H -2.396 -1.934 -0.809", "H -1.252 -2.422 0.494", "H -2.813 -1.671 2.173", "H -3.461 0.009 2.114", "H -3.970 -1.196 0.876", "H 1.757 1.348 2.551", "H 2.607 1.815 1.328", "H 0.188 -0.690 -3.151", "H -1.357 -0.483 -3.031", "H 0.843 2.944 1.019", "H 0.550 2.506 -0.419"], "saddle 2": ["O 1.607 0.606 -1.437", "Ge 3.019 0.194 -0.386", "O 2.559 -0.227 1.303", "Ge 1.682 -2.858 -0.791", "O 3.612 1.867 0.001", "C -1.027 -0.224 0.909", "N -2.181 -0.688 0.072", "C -3.349 0.228 0.281", "C -1.793 -0.677 -1.376", "C -2.556 -2.083 0.473", "O 1.179 1.719 2.810", "O 1.651 3.651 0.818", "O -0.053 2.797 -1.233", "H 1.130 -0.210 -1.667", "H 4.163 -0.557 -1.057", "H 2.126 -1.100 1.272", "H 0.703 -3.758 0.095", "H 2.773 -4.001 -1.030", "H 0.899 -3.109 -2.161", "H 4.204 2.213 -0.685", "H -0.769 0.799 0.617", "H -0.177 -0.892 0.730", "H -1.328 -0.256 1.963", "H -3.619 0.210 1.344", "H -3.054 1.240 -0.021", "H -4.185 -0.127 -0.333", "H -0.943 -1.355 -1.514", "H -2.651 -1.016 -1.968", "H -1.513 0.344 -1.656", "H -2.844 -2.075 1.531", "H -1.687 -2.734 0.318", "H -3.397 -2.411 -0.150", "H 1.633 0.989 2.337", "H 1.265 2.471 2.182", "H 2.405 3.090 0.521", "H 0.960 3.466 0.142", "H -0.930 2.499 -0.946", "H 0.485 1.974 -1.310"], "intermediate 2": ["O 0.951 -2.655 -3.187", "Ge 0.464 -2.925 -1.506", "O 1.782 -2.305 -0.456", "Ge 0.383 -2.415 2.575", "O -0.988 -1.876 -1.245", "C -0.534 1.942 2.581", "N -0.790 1.713 1.121", "C -1.078 3.022 0.453", "C -1.968 0.799 0.962", "C 0.421 1.088 0.494", "O 2.984 0.016 -1.264", "O -1.206 0.386 -2.807", "O 1.430 -0.009 -3.568", "H 1.152 -1.696 -3.375", "H 0.149 -4.402 -1.290", "H 1.487 -2.324 0.506", "H -1.211 -2.357 2.425", "H 0.371 -3.641 3.605", "H 0.444 -1.288 3.708", "H -1.196 -1.769 -0.301", "H 0.330 2.610 2.681", "H -0.326 0.975 3.053", "H -1.426 2.401 3.022", "H -1.965 3.465 0.920", "H -0.209 3.678 0.582", "H -1.260 2.837 -0.613", "H -2.838 1.270 1.434", "H -2.148 0.646 -0.107", "H -1.736 -0.155 1.449", "H 0.223 0.937 -0.572", "H 0.611 0.126 0.983", "H 1.272 1.764 0.633", "H 2.592 -0.826 -0.923", "H 3.906 -0.200 -1.468", "H -1.184 -0.380 -2.185", "H -1.414 1.155 -2.257", "H 1.997 0.115 -2.770", "H 0.528 0.280 -3.297"], "saddle 3": ["O 1.588 -2.862 -2.489", "Ge 0.699 -2.655 -0.946", "O -0.684 -1.595 -1.125", "Ge -3.158 -2.033 0.679", "O 1.956 -1.853 0.115", "C -0.191 2.792 2.312", "N -0.343 1.613 1.400", "C -1.635 1.726 0.647", "C -0.347 0.352 2.211", "C 0.800 1.579 0.430", "O 3.495 0.072 -1.074", "O -0.481 0.469 -2.777", "O 2.093 -0.319 -3.450", "H 1.782 -1.984 -2.908", "H 0.392 -4.053 -0.402", "H -1.716 -1.814 -0.365", "H -4.145 -3.217 0.360", "H -2.883 -2.295 2.206", "H -4.171 -0.834 0.777", "H 1.567 -1.495 0.929", "H -1.035 2.803 3.011", "H -0.186 3.705 1.704", "H 0.755 2.691 2.857", "H -2.458 1.746 1.371", "H -1.615 2.653 0.062", "H -1.730 0.858 -0.012", "H -1.184 0.395 2.918", "H -0.470 -0.497 1.530", "H 0.606 0.281 2.748", "H 0.675 0.709 -0.222", "H 1.734 1.500 0.996", "H 0.784 2.503 -0.159", "H 2.981 -0.633 -0.606", "H 4.397 -0.274 -1.138", "H -1.097 0.311 -3.508", "H -0.604 -0.311 -2.157", "H 2.632 -0.079 -2.661", "H 1.195 0.044 -3.264"], "the products' complex": ["O -1.189 -2.552 -0.031", "Ge -1.325 -2.161 -1.807", "O 0.231 -1.868 -2.510", "Ge 0.835 -2.367 3.287", "O -2.421 -0.724 -1.901", "C 0.828 1.751 2.273", "N -0.005 1.558 1.042", "C -0.336 2.894 0.448", "C -1.273 0.845 1.404", "C 0.759 0.742 0.043", "O 1.014 0.394 -3.474", "O 2.357 -2.415 -1.043", "O -1.338 1.617 -2.960", "H -0.561 -1.969 0.424", "H -2.131 -3.352 -2.347", "H 1.392 -2.047 1.890", "H 1.187 -3.818 3.661", "H 1.459 -1.405 4.313", "H -0.692 -2.191 3.279", "H -1.993 0.090 -2.257", "H 0.256 2.350 2.991", "H 1.751 2.271 1.990", "H 1.059 0.766 2.695", "H -0.940 2.733 -0.452", "H -0.897 3.475 1.189", "H 0.601 3.402 0.193", "H -1.820 1.457 2.131", "H -1.865 0.705 0.493", "H -1.013 -0.126 1.840", "H 0.129 0.595 -0.840", "H 1.008 -0.223 0.497", "H 1.672 1.285 -0.225", "H 1.195 0.245 -4.413", "H 0.697 -0.507 -3.112", "H 1.525 -2.215 -1.574", "H 2.093 -2.279 -0.120", "H -1.795 1.797 -3.794", "H -0.453 1.248 -3.225"]}, "run_times": ["search by a learned potential (OrbMol-v2) plus a model of solvation (38 atoms): 925 s on 32 vCPUs (AMD EPYC).", "convergence of saddles, with the descents to their ends, by B3LYP-D4 in C-PCM water, in PySCF, 4 runs (38 atoms): 1,640 to 3,465 s each on 16 vCPUs (AMD EPYC, Intel Xeon).", "relaxation of the lowest candidates by B3LYP-D4 in C-PCM water, in PySCF, 4 runs (38 atoms): 1,282 to 1,691 s each on 16 vCPUs (AMD EPYC, Intel Xeon).", "vibrations by B3LYP-D4 in C-PCM water, in PySCF, 7 runs (38 atoms): 1,844 to 2,724 s each on 32 vCPUs (AMD EPYC, Intel Xeon).", "def2-TZVPD single points in PySCF, in four functionals in SMD water, and in ωB97M-V also in C-PCM and a vacuum, 9 runs (38 atoms): 1,099 to 1,736 s each on 8 vCPUs (AMD EPYC, Intel Xeon).", "search by a learned potential (OrbMol-v2) plus a model of solvation, 4 runs (3 to 10 atoms): 10 to 240 s each on 4 vCPUs (AMD EPYC).", "relaxation of the lowest candidates by B3LYP-D4 in C-PCM water, in PySCF, 4 runs (3 to 10 atoms): 17 to 159 s each on 4 vCPUs (AMD EPYC).", "vibrations by B3LYP-D4 in C-PCM water, in PySCF, 4 runs (3 to 10 atoms): 7 to 172 s each on 4 vCPUs (AMD EPYC).", "search by a learned potential (OrbMol-v2) plus a model of solvation (28 atoms): 2,044 s on 16 vCPUs (AMD EPYC).", "relaxation of the lowest candidates by B3LYP-D4 in C-PCM water, in PySCF (28 atoms): 419 s on 8 vCPUs (AMD EPYC).", "vibrations by B3LYP-D4 in C-PCM water, in PySCF (28 atoms): 659 s on 16 vCPUs (AMD EPYC).", "def2-TZVPD single points in PySCF, in four functionals in SMD water, and in ωB97M-V also in C-PCM and a vacuum, 5 runs (3 to 28 atoms): 18 to 758 s each on 4 vCPUs (AMD EPYC, Intel Xeon)."]}